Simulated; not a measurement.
{"formula": "Mg3Ni2PtIn3", "space_group": "P-62m", "property": "optical response and colour of a metal", "method": {"name": "r²SCAN", "program": "dft", "known_error": "In our tests on 21 metals, its reflectance near 633 nm missed the measured one by 4 percentage points in the median, but by 19 to 28 in copper, TiN and AuAl₂, and in an earlier test by 38 in VN."}, "notes": ["The spectrum is that of independent particles, without local fields or spin–orbit coupling. The free electrons' damping isn't calculated, but taken as 0.1 eV. The transitions between bands are smeared by 0.1 eV, and their lifetimes, which would smooth peaks and dips, are left out.", "A reflectance is a flat surface's at normal incidence, and the colour is that of its mirror reflection in daylight. They and ε are means over polarisations. The film is free-standing and has that mean ε, and the sunlight is AM1.5G. The sphere is far smaller than the wavelength, and a value for a range is a mean over photon energy. The dip is the lowest clear local minimum from 390 to 750 nm, and its place is only rough.", "The lowest plasmon is taken as the first energy at which ε₁ rises through zero with an ε₂ under 2, or under 5 if that zero is sharp. The strongest peak of energy loss can lie far higher. Over 8 eV ε₁ often grazes zero, so the plasmon can be many eV wide, and another zero could have counted. Its energy hasn't been tested against measurement."], "structure": {"cell": {"a": 7.503, "c": 3.188}, "sites": [["Mg", "3f", 0.2792, 0, 0], ["Ni", "2c", "1/3", "2/3", 0], ["Pt", "1b", 0, 0, 0.5], ["In", "3g", 0.613, 0, 0.5]], "relaxed_in": "r²SCAN", "starting_structure": "a calculated one from the Alexandria database"}, "values": {"unscreened_plasma_energy_of_free_electrons_eV": 4.73, "least_unscreened_plasma_energy_over_polarisations_eV": 4.32, "polarisation_of_plasmon_and_onset": "across c", "lowest_plasmon_eV": 12.58, "interband_onset_eV": null, "reflectance_percent": {"450 nm": 57, "550 nm": 55, "633 nm": 55, "650 nm": 55}, "permittivity_at_633_nm": {"ε1": -2.1, "ε2": 20}, "dip_in_reflectance": {"wavelength_nm": 500, "reflectance_percent": 53}, "interband_ε2": {"0.5 eV": 73, "0.75 eV": 56, "1 eV": 49, "1.25 eV": 34, "1.5 eV": 19, "2 eV": 19, "3 eV": 19, "5 eV": 5.2}, "plasmonic_quality_−ε1/ε2_at_633_nm": 0.11, "colour_CIELAB": {"L*": 79, "a*": 2, "b*": -2, "C*": 3}, "sunlight_absorbed_by_an_opaque_piece_percent": 35, "daylight_through_a_10_nm_film_percent": 23, "width_of_hyperbolic_range_eV": 0.0, "absorption_of_a_small_sphere_in_water_um2_per_um3": {"400 to 700 nm": 13, "700 to 1350 nm": 5.0}, "mean_interband_ε2_from_800_to_2500_nm": 45}, "ground_state": {"method": "r²SCAN", "program": "dft", "energy_above_hull_meV_per_atom": 101, "magnetic_order": "none"}, "notes_on_the_results": {"notes": ["The free electrons' plasma energy is 4.73 eV (4.9 across c and 4.3 along c). The plasmon is given for light polarised across c, where the crystal conducts best. That polarisation's ε₁ first rises through zero at 1.88 eV, but with an ε₂ of 17 that is too damped to count as a plasmon. The lowest zero that is sharp, or has little loss, is the plasmon at 12.58 eV.", "For light polarised across c, the ε₂ of the transitions between bands is already over 1 at 0.3 eV, the lowest energy that is looked at, so no onset is given. A clear window, in which it stays under 1 just above the plasmon, is looked for only where the plasmon lies under 5 eV.", "At 633 nm, by axis, ε is 0.51 + 19i across c and −7.4 + 21i along c. Depending on the polarisation, it reflects 52% across c and 62% along c, a contrast of 10 points.", "The absorption of a small sphere of it in water has no strong, clear peak between 0.5 and 5 eV, but rises to 98 μm² per μm³ by 5 eV. The sphere's plasmon needs ε₁ near −3.5 and a small ε₂.", "From 1.88 eV to 2.02 eV, ε₁ is negative for one polarisation and positive for another, and that is the widest of several such stretches. But to count as hyperbolic it has to be larger in size than ε₂ in both, and no such range is 0.05 eV wide. Within that stretch it comes nearest at 1.96 eV, where ε is 0.51 + 19i across c and −7.4 + 21i along c."]}, "run_times": {"this_property": ["r²SCAN single point with independent-particle optics (9 atoms, 504 k-points, 125 bands, k·p interpolation between the k-points): 90 s on 4 vCPUs (AMD EPYC)."]}}